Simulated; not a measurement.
{"formula": "Sr6Ca2La", "space_group": "P-1", "property": "a calculation that gave no result", "of": {"calculation": "the analysis of the shells"}, "method": {"name": "the analysis of the shells, for the crystal as relaxed in r²SCAN", "program": "dft"}, "notes": ["The remaining notes are on the crystal's structure and ground state.", "r²SCAN can give a metal moments that are too large, or that the real one lacks, and can choose the wrong order."], "structure": {"cell": {"a": 7.982, "b": 10.696, "c": 12.49, "alpha": 112.48, "beta": 105.44, "gamma": 97.52}, "sites": [["Sr", "2i", 0.0492, 0.3089, 0.2788], ["Sr", "2i", 0.0646, 0.3062, 0.94], ["Sr", "2i", 0.2704, 0.0273, 0.3935], ["Sr", "2i", 0.2849, 0.0258, 0.0545], ["Sr", "2i", 0.3807, 0.6432, 0.6117], ["Sr", "2i", 0.4011, 0.6414, 0.276], ["Ca", "2i", 0.057, 0.2996, 0.6102], ["Ca", "2i", 0.3909, 0.6394, 0.9471], ["La", "2i", 0.2767, 0.03, 0.7196]], "relaxed_in": "r²SCAN", "starting_structure": "a calculated one from the Alexandria database"}, "ground_state": {"method": "r²SCAN", "program": "dft", "energy_above_hull_meV_per_atom": 37, "magnetic_order": "ferromagnetic", "kind_of_order_is_decided_in_this_method": false}, "notes_on_the_results": {"notes": ["The DFT code has no result, since this run didn't finish.", "The remaining notes are on the crystal's structure and ground state.", "The crystal's relaxation began in space group Fmmm with 9 atoms in the primitive cell, and didn't keep that symmetry."]}, "run_times": {"this_calculation": ["r²SCAN single point with density of states, with its SCF unconverged (36 atoms, 60 k-points, 189-point k-mesh for the density of states, spin-polarised): 1.7 h on 16 vCPUs (AMD EPYC).", "r²SCAN single point with density of states, with its SCF unconverged, 2 runs (36 atoms, 105 k-points, 189-point k-mesh for the density of states, spin-polarised): 65 to 97 min each on 32 vCPUs (AMD EPYC).", "r²SCAN single point with density of states (36 atoms, 60 k-points, 189-point k-mesh for the density of states, spin-polarised): 1.7 h on 32 vCPUs (Intel Xeon).", "r²SCAN single point with density of states, out of memory (36 atoms, 105 k-points, 189-point k-mesh for the density of states, spin-polarised): 3 s on 32 vCPUs (AMD EPYC).", "Together these used 169 vCPU-hours."]}}